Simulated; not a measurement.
{"formula": "Ni2Al9", "space_group": "P2_1/c", "property": "electric field gradients and quadrupole couplings", "method": {"name": "r²SCAN", "program": "our DFT code", "known_error": "In our tests on 74 crystals, 83 quadrupole couplings of various elements lay typically 10% from the measured ones, and within 25% four times in five, though small ones can be far off."}, "notes": ["The gradients are for atoms at rest. Vzz is the tensor's principal value of largest size. A coupling is the size of eQVzz/h, for the isotope's tabulated quadrupole moment Q (Stone, IAEA, INDC(NDS)-0833, 2021). A site's number counts its element's sites in the structure's order.", "The gradient at Ni is less sure than the known error says. In our repeats of gradients over 0.3 × 10²¹ V/m² that passed our other checks, our DFT code's and VASP's sizes differed by over a quarter at 17 of 48 sites of Ni and 12 of 44 of Ir, against 4% of all others."], "caution": "Some of these results are doubtful; see the notes after them.", "structure": {"cell": {"a": 6.154, "b": 6.205, "c": 8.614, "beta": 96.62}, "sites": [["Ni", "4e", 0.2658, 0.1217, 0.8354], ["Al", "2a", 0, 0, 0], ["Al", "4e", 0.089, 0.7121, 0.2322], ["Al", "4e", 0.2076, 0.1109, 0.5443], ["Al", "4e", 0.3907, 0.7013, 0.4941], ["Al", "4e", 0.4035, 0.0264, 0.2667]], "relaxed_in": "r²SCAN", "starting_structure": "a guess, made by putting other elements into another crystal's structure, and relaxing or resizing it with learned potentials"}, "values": {"sites": {"Ni": {"Vzz_1e21_V_per_m2": -1.07, "asymmetry": 0.42, "isotope": "61Ni", "quadrupole_coupling_size_MHz": 4.2, "highest_NQR_line_MHz": 2.16}, "Al1": {"Vzz_1e21_V_per_m2": -3.2, "asymmetry": 0.32, "Vzz_axis": "towards a neighbouring Ni", "isotope": "27Al", "quadrupole_coupling_size_MHz": 11.3, "highest_NQR_line_MHz": 3.34}, "Al2": {"Vzz_1e21_V_per_m2": -2.26, "asymmetry": 0.89, "Vzz_axis": "at 26° to its shortest bond (to Ni)", "isotope": "27Al", "quadrupole_coupling_size_MHz": 8.0, "highest_NQR_line_MHz": 2.15}, "Al3": {"Vzz_1e21_V_per_m2": -1.96, "asymmetry": 0.22, "Vzz_axis": "at 35° to its shortest bond (to Ni)", "isotope": "27Al", "quadrupole_coupling_size_MHz": 6.93, "highest_NQR_line_MHz": 2.06}, "Al4": {"Vzz_1e21_V_per_m2": -1.19, "asymmetry": 0.95, "Vzz_axis": "at 29° to its shortest bond (to Ni)", "isotope": "27Al", "quadrupole_coupling_size_MHz": 4.22, "highest_NQR_line_MHz": 1.12}, "Al5": {"Vzz_1e21_V_per_m2": -1.94, "asymmetry": 1.0, "isotope": "27Al", "quadrupole_coupling_size_MHz": 6.87, "highest_NQR_line_MHz": 1.82}}}, "ground_state": {"method": "r²SCAN", "program": "our DFT code", "energy_above_hull_meV_per_atom": 10, "magnetic_order": "none"}, "notes_on_the_results": {"notes": ["By Löwdin's projections, Al1's p orbital along the axis of Vzz holds 0.84 electrons, and the two across it 0.67 each on average; Al2's p orbital along the axis of Vzz holds 0.80 electrons, and the two across it 0.67 each on average; Al3's p orbital along the axis of Vzz holds 0.81 electrons, and the two across it 0.70 each on average. These counts move charge from anions to cations, so they compare only between sites with like neighbours, and to about 0.03 electron. In our tests an imbalance of under 0.2 electron followed the gradient poorly.", "At Ni, a coarser mesh of k-points may change the gradient by up to a quarter, or by 0.04 × 10²¹ V/m² where it is small.", "Where the asymmetry is near 1, Vzz's sign and axis say little."]}, "run_times": {"this_property": ["Our DFT code, r²SCAN single point with electric field gradients, 2 runs (22 atoms): 11 s (280 k-points) and 20 s (576 k-points) on 16 vCPUs (AMD EPYC).", "Our DFT code, r²SCAN single point (22 atoms, 280 k-points): 17 s on 16 vCPUs (AMD EPYC).", "Together these used 13 vCPU-minutes."]}}